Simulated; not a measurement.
{"title": "Electromigration: the electrons' wind on dissolved Ga as it jumps into a vacancy of Ir", "method": "Plane-wave PAW DFT, at 570 eV with a Fermi–Dirac smearing of 0.1 eV and no spin–orbit coupling, in a cell of 64 sites at the cold lattice. r²SCAN relaxed this named jump's ends, from shaken starts, and its path, by a nudged elastic band of five images, and searched its start and top for lower electronic states. Other routes through the crystal weren't searched here. On a spline through that band, and with no further relaxation, 9 images (half of them by symmetry) gave self-consistent Hamiltonians on 5×5×5 k-points, which the program projected on s, p and d orbitals on 2×2×2. The highest energy is that of a parabola through the top three. The wind is from our own script, and not from that program. It sets each Hamiltonian into the infinite crystal, solves for the scattered waves at the Fermi level (broadened by 0.06 eV) to all orders, fills them as a current would with one relaxation time for all, and sums their work on the atom and its yielding neighbours. Between images it interpolates the Hamiltonians by a cubic, and takes more points of that wherever the force peaks. PBEsol, RPBE and LAK take the same path, scaled to each one's own volume of the crystal, and start from the same spin state. This is a jump in the bulk, whereas atoms in a thin line mostly move along its boundaries and faces. LAK's energies aren't given.", "our tests": "From cells of 64 sites to ones of 108 or 125, r²SCAN's K changed by 1 to 11% for the own atoms of Al, Cu and Mo, by 9 µΩ·cm (over half of a value near zero) for Rh's, and by 40% for Ni in NiAl. From about 100 sites to twice as many, it changed by 7% for that jump and by 4% for one of Al in CuAl2. Twice as many images changed it by 2% or less for Mn in Cu and Nb in Al3Nb, by 3 and 12 µΩ·cm (17% and nearly all, of values near zero) for Ir in IrAl and Rh in RhSi, and by 6 to 48% for Co in Cu, Rh, Ir, W and Co2Si, whose electronic state seems to switch on the way. A band of 11 images changed it by at most 5% in five crooked jumps, and twice the broadening raised Mo's by 11%. On unrelaxed jumps in PBEsol, a rough second route through the program's own linear response gave the force at the top within about 15% in Cu and Al and 35% in Mo. The single relaxation time is untested, and matters most where electrons and holes nearly cancel.", "lab check": "This method missed its lab check. Against 14 firmly measured effective charges times resistivities, nearly all in noble or simple metals, the main method had the wrong sign in 1 (sodium, whose cold cell distorted), and erred by a factor of 1.7 on average, with a wrong sign counted as tenfold. Against 14 less certain ones it had the wrong sign in 4, and the factor was 3.3. In transition metals its sign was wrong in 3 of 4. Most measurements include the direct force, and laboratories differ severalfold. We found none for Ru, Mo, Rh, Ir, W or a compound.", "host": {"formula": "Ir", "structure": "fcc", "space group": "Fm-3m (225)", "a, b and c in r²SCAN, Å": [3.846, 3.846, 3.846]}, "jump": {"sites": "from the Ir site to another", "length, Å": 2.72, "in units of a, b and c": [0.0, 0.5, 0.5]}, "result": {"about": "K is the current's work over the whole jump, divided by the jump's length, the charge e and the current density. It's negative where the atom is pushed along the electrons' flow, towards the anode, and K over the metal's resistivity is the wind's part of this jump's effective charge Z*. The field's direct force isn't in it. An element's measured Z* combines all the jumps that carry it through the crystal, and a solute's also has the flow of vacancies around it.", "the wind's coefficient K, in µΩ·cm, for a current along the jump": {"r²SCAN": 42, "PBEsol": 42, "RPBE": 42, "LAK": 41}, "K with the Fermi level 0.05 eV lower and higher, in r²SCAN": [43, 40], "direction": "As calculated, with the current along the jump, the wind pushes it against the electrons' flow in each method, and their range is 2% of their mean. K's real sign may be the opposite, since this method often had the wrong sign against the few, uncertain measurements in transition metals.", "the size of its mean force at 10 MA/cm², in r²SCAN, eV/µm": 0.042, "the highest energy over the start, with no current, eV": {"r²SCAN": 0.34, "PBEsol": 0.4, "RPBE": 0.33}, "rates": {"about": "The common logarithm of (kT/h) exp(−E/kT), per second, for this jump once the vacancy is there, with the highest energy as E. The prefactor is assumed, so it may be a power of ten or two off. In our tests, larger cells changed such barriers by up to 7%, or by up to about 2.5 powers of ten at 105 °C.", "105 °C": {"r²SCAN": 8.4, "PBEsol": 7.6, "RPBE": 8.5}, "400 °C": {"r²SCAN": 10.6, "PBEsol": 10.2, "RPBE": 10.7}}}, "along the path, in r²SCAN": {"the atom's progress along the jump at each image, Å": [0.18, 0.47, 0.76, 1.06, 1.36, 1.66, 1.96, 2.25, 2.54], "energy at each image, eV": [0.0, 0.07, 0.2, 0.3, 0.34, 0.3, 0.2, 0.07, 0.0], "K in each stretch between images, µΩ·cm": [121, 62, 17, -6, -6, 17, 62, 121], "its nearest atoms in r²SCAN, Å": {"at the start": ["4 Ir at 2.66", "2 Ir at 2.72", "4 Ir at 2.82", "1 Ir at 2.87"], "at the top": ["2 Ir at 2.44", "2 Ir at 2.45"]}, "the whole defect's resistivity, µΩ·cm per at.%": {"by our script, with Ziman's formula, along the jump": {"at the start": 6.1, "at the middle image": 6.11}}}, "series": ["The electrons' wind on dissolved Ga in conductors for wiring", "The electrons' wind on atoms that jump 2.72 Å into a vacancy of Ir"], "structures, in r²SCAN": {"crystal": {"primitive vectors, Å": [[0.0, 1.9228, 1.9228], [1.9228, 0.0, 1.9228], [1.9228, 1.9228, 0.0]], "atoms, Å": ["Ir 0 0 0"], "supercell, in primitive vectors": [[4, 0, 0], [0, 4, 0], [0, 0, 4]]}, "the jump's two sites, Å": [[0.0, 0.0, 0.0], [0.0, 1.9228, 1.9228]], "the atom and its nearest at the start, from its first site": ["Ga 0 0.127 0.127", "Ir -1.949 0.003 1.933", "Ir 1.95 1.934 0.003", "Ir 1.95 0.003 1.934", "Ir -1.95 1.934 0.003", "Ir 0 -1.908 1.933", "Ir 0 1.933 -1.907", "Ir 1.929 -0.001 -1.926", "Ir -1.93 -1.927 -0.001", "Ir -1.93 -0.001 -1.927", "Ir 1.929 -1.927 -0.001", "Ir 0 -1.901 -1.901", "Ir 0 0.013 3.824", "Ir 0.001 3.825 0.012", "Ir 3.837 0 0", "Ir -3.837 0 0", "Ir 0 -3.829 -0.003", "Ir 0 -0.004 -3.829"], "the atom and its nearest at the top, from its first site": ["Ga 0 0.961 0.961", "Ir 2.009 1.947 -0.023", "Ir 2.01 -0.024 1.946", "Ir -2.009 -0.024 1.946", "Ir -2.01 1.946 -0.024", "Ir 0 1.918 -1.903", "Ir 0 0.005 3.826", "Ir -0.001 -1.904 1.918", "Ir 0 3.827 0.005", "Ir -1.909 -1.905 -0.004", "Ir -1.91 -0.004 -1.906", "Ir 1.909 3.828 1.927", "Ir -1.91 1.927 3.828", "Ir -1.909 3.828 1.926", "Ir 1.91 -0.004 -1.905", "Ir 1.909 -1.905 -0.003", "Ir 1.91 1.927 3.828", "Ir 0 -1.897 -1.897", "Ir 0 3.82 3.82"]}, "run_times": ["r²SCAN relaxation of the perfect crystal (1 atoms): 4 s on 8 vCPUs (AMD EPYC).", "r²SCAN relaxations and nudged elastic band in the DFT code (63 atoms): 5,249 s on 16 vCPUs (Intel Xeon).", "r²SCAN single points along a jump, with their models in local orbitals, in the DFT code (63 atoms): 1,885 s on 16 vCPUs (Intel Xeon).", "PBEsol stresses of the perfect crystal, for its volume, in the DFT code (1 atoms): 7 s on 8 vCPUs (AMD EPYC).", "PBEsol single points along a jump, with their models in local orbitals, in the DFT code (63 atoms): 541 s on 16 vCPUs (AMD EPYC).", "RPBE stresses of the perfect crystal, for its volume, in the DFT code (1 atoms): 7 s on 8 vCPUs (AMD EPYC).", "RPBE single points along a jump, with their models in local orbitals, in the DFT code (63 atoms): 650 s on 16 vCPUs (AMD EPYC).", "LAK stresses of the perfect crystal, for its volume, in the DFT code (1 atoms): 8 s on 8 vCPUs (AMD EPYC).", "LAK single points along a jump, with their models in local orbitals, in the DFT code (63 atoms): 2,353 s on 16 vCPUs (Intel Xeon).", "r²SCAN residual resistivity in the DFT code (63 atoms): 415 s on 16 vCPUs (Intel Xeon)."]}